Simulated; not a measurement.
{"formula": "Ca2LaRhO6", "space_group": "P2_1/c", "property": "band gap", "method": {"name": "HSE06, without phonons or spin–orbit coupling", "program": "dft", "known_error": "In our one test on a magnet of a 4d or 5d metal HSE06's gap was about 2 eV wider than the measured one, and in 44 magnetic insulators of 3d metals it missed by 0.7 eV on average."}, "notes": ["The least direct gap is taken within one spin.", "Coordinates of k are in the reciprocal axes of the conventional cell.", "The remaining notes are on the crystal's structure and ground state.", "Without a U, r²SCAN can turn an insulating oxide or halide with moments into a metal.", "r²SCAN can give a metal moments that are too large, or that the real one lacks, and can choose the wrong order."], "caution": "Some of these results are doubtful; see the notes after them.", "structure": {"cell": {"a": 5.585, "b": 5.952, "c": 9.919, "beta": 124.6}, "sites": [["Ca", "4e", 0.2464, 0.0536, 0.7343], ["La", "2a", 0, 0, 0], ["Rh", "2d", 0.5, 0, 0.5], ["O", "4e", 0.1555, 0.0721, 0.2752], ["O", "4e", 0.2534, 0.6714, 0.0465], ["O", "4e", 0.4226, 0.2309, 0.0796]], "relaxed_in": "r²SCAN", "starting_structure": "a calculated one from the Alexandria database"}, "values": {"band_gap_eV": 1.2, "gap_type": "indirect", "valence_top_at": "zone-boundary point k = (0.5, 0, −1)", "conduction_bottom_at": "Γ", "least_direct_gap_eV": 1.52, "least_direct_gap_at": "zone-boundary point k = (0, 0, 0.5)"}, "ground_state": {"method": "r²SCAN", "program": "dft", "energy_above_hull_meV_per_atom": 109, "band_gap_eV": 0.0, "magnetic_order": "ferromagnetic"}, "notes_on_the_results": {"notes": ["Both edges belong to the minority spin.", "HSE06 can hold up moments and open a false gap in a compound of a 4d or 5d metal that is really a metal, as many ruthenates and molybdates are.", "The structure was relaxed as a metal's, since r²SCAN leaves it no gap.", "The remaining notes are on the crystal's structure and ground state.", "The gap depends on the magnetic order: on the k-points of the final runs in r²SCAN, an order with opposed spins at +5.9 meV per Rh has a gap of about 0.3 eV, where the given order has none.", "The ground state leaves out spin–orbit coupling, which is strong on Rh, and can change or remove the moments, and with them the order and any gap."]}, "run_times": {"this_property": ["HSE06 single point with band energies (20 atoms, 60 k-points, bands at 11 k-points, spin-polarised): 1.9 min on 16 vCPUs (AMD EPYC)."]}}